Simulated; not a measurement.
{"fragment": "Al(CH3)F", "formula": "AlCH3F", "face": "γ-TiAl(110)", "about": "Part of a network of reactions for the thermal atomic layer deposition of TiAl on itself. The slab was cut from the crystal at rev-vdW-DF2's lattice (a = 2.808, c = 4.064 Å), and is 8.4 Å thick, with its lowest 57% of atoms held and Al outermost. Its indices are those of the usual four-atom cell, whose a is √2 times that one. In rev-vdW-DF2 it had the lowest surface energy, by only 1 to 3%, of 8 endings of 5 low-index faces that aren't polar, each in its smallest cell, at chemical potentials midway between those of the film's equilibria with its two neighbouring solids. In rev-vdW-DF2's tests of this slab with Cl, CO and an adatom, a finer k-mesh than the energies' moved an energy of adsorption by up to 0.02 eV (1.3%), a wider cell (where the site was the same) by 0.02 eV (1.4%), and more held layers by 0.09 eV (6.0%), where the percentages are of those energies' mean size. The film is taken to be this form of the crystal, though it may grow in another, or be amorphous. The clean slab has no moment in rev-vdW-DF2, but r²SCAN+rVV10 has a magnetic state that is 5 meV an atom lower, which isn't used.", "method": "Plane-wave PAW DFT. rev-vdW-DF2 made the structures and vibrations, from starts that learned potentials proposed, and r²SCAN+rVV10, optB88-vdW and RPBE are single points on those structures. optB88-vdW is close kin to rev-vdW-DF2, so their agreement shows little, and RPBE has no dispersion, so it binds large fragments too weakly. A star marks what is adsorbed. Each fragment is alone in its cell on a clean face, where a film that grows is crowded and rough. Energies are electronic, with no zero-point energy unless they say so. The slab is Al48Ti36, with its lowest 48 atoms held, in a cell of 1.37 nm² by 25 Å, with a dipole correction. Its k-mesh is 2×2 shifted for structures and 3×3 for energies, which are extrapolated from a Gaussian smearing of 0.2 eV. Each energy had a search for lower electronic states. rev-vdW-DF2's also tested for a magnet, and the other methods have spin only where it found one. Free molecules and solids were relaxed in rev-vdW-DF2 too, in cells and meshes of their own, and each method has one cutoff for them and the slab. Atoms count as bonded within 1.22 times the sum of their covalent radii plus 0.1 Å, and hollows of different stacking aren't told apart. Wavenumbers are with the slab held still, so by the reduced mass the stretch of a bond to one of its atoms is too low, by up to about half where that atom is much the lighter.", "search": "The learned potential PET-MAD relaxed 112 starts, which were made by docking it at random sites. It then tried 64 changes to the lowest. Another learned potential relaxed 144 more starts. DFT relaxed 2 of the proposed structures.", "known_errors": ["Against 9 binding energies of H, O and small molecules on Ru, Rh and Ir, derived from measurements, the mean absolute error was 0.33 eV (29% of the mean size) in rev-vdW-DF2, 0.49 (43%) in r²SCAN+rVV10, 0.33 (29%) in optB88-vdW and 0.29 (25%) in RPBE. In rev-vdW-DF2, all of them were too strong. RPBE's error is mostly that of NH₃ and two alkanes, which it binds too weakly or not at all. In rev-vdW-DF2, 7 differences between them of over 0.2 eV (0.61 on average) were 25% off, and 100% had the right sign. So rev-vdW-DF2 missed our pass mark (0.2 eV and 25%, with differences under 50% off and 85% right in sign). Trends between faces are barely tested. No measured case had a halogen, a precursor or a large ligand, or was on Mo or a compound.", "In all 26 whole reactions that were checked against tabulated enthalpies (of metal halides, carbonyls and RuO₄), all four methods put the way from the gaseous precursor to the film too far uphill, by a mean 1.6 to 1.9 eV a molecule (47% to 57% of the mean size). Their spread doesn't show this error, and how it's shared among the steps is unknown.", "A random 75 early fragments were searched again, about three times as hard and from another seed. In rev-vdW-DF2 that found a state over 0.1 eV lower (3% of a mean formation energy) in 6 of them, by at most 0.8 eV. The larger ones among them had had about 50 to 65 starts on PET-MAD, where later ones have 112."], "first_starts_that_became_something_else_on_PET-MAD": {"AlF* + CH3*": 1}, "formation_energy_eV": {"reaction": "Al(solid) + CH4(g) + HF(g) → Al(CH3)F* + H2(g)", "rev-vdW-DF2": -2.05, "r²SCAN+rVV10": -2.19, "optB88-vdW": -2.24, "RPBE": -1.54, "range": "0.70 eV, 35% of their mean size (0.19 eV without RPBE)", "signs": "agree"}, "in_rev-vdW-DF2": {"bonded": "Al to 4 Al and 1 Ti; F to 1 Al", "bonds_to_the_slab_Å": {"Al1–Ti(s)": [2.68], "Al1–Al(s)": [2.77, 2.89, 2.9, 3.03], "F6–Al(s)": [1.87]}, "own_bonds_Å": {"Al1–C2": 1.97, "C2–H3": 1.1, "C2–H4": 1.1, "C2–H5": 1.1, "Al1–F6": 1.89}, "bader_charge_e": -0.56, "bader_charges_e": {"Al1": 1.13, "C2": -0.71, "H3": 0.0, "H4": 0.0, "H5": -0.01, "F6": -0.98}, "work_function_eV": {"clean": 4.29, "with_it": 4.37}, "d_band_centre_of_the_bonded_atoms_when_clean_eV": 1.13, "largest_move_of_a_slab_atom_Å": 0.19, "poses_and_their_eV_above_it_on_the_structures_mesh": [["Al to 4 Al and 1 Ti; F to 1 Al", 0.0], ["Al to 4 Al and 1 Ti; C to 1 Al", 0.49]], "structure_Å": "Al1 0.00 0.00 1.39; C2 0.62 0.57 3.16; H3 0.98 -0.30 3.74; H4 -0.21 1.01 3.73; H5 1.44 1.30 3.13; F6 -1.44 -1.13 1.87; Ti(s) 0.07 0.12 -1.29; Al(s) -2.07 -1.33 0.12; Al(s) 2.20 -1.28 0.00; Al(s) -1.99 1.54 -0.03; Al(s) 2.21 1.51 -0.04"}, "run_times": ["a search for a fragment's poses with the learned potential PET-MAD (90 atoms): 700 s on 16 vCPUs (Intel Xeon).", "relaxations with a learned potential, and not DFT (90 atoms): 16 s on one shared H100.", "rev-vdW-DF2 relaxation of a slab, 3 runs (84 to 90 atoms): 24 to 99 s each on 16 vCPUs (AMD EPYC).", "rev-vdW-DF2 single point on a slab, with a search for lower electronic states, 3 runs (84 to 90 atoms): 22 to 281 s each on 16 vCPUs (AMD EPYC).", "r²SCAN+rVV10 single point on a slab, with a search for lower electronic states, 2 runs (84 to 90 atoms): 85 to 212 s each on 16 vCPUs (AMD EPYC).", "optB88-vdW single point on a slab, with a search for lower electronic states, 2 runs (84 to 90 atoms): 35 to 55 s each on 16 vCPUs (AMD EPYC).", "RPBE single point on a slab, with a search for lower electronic states, 2 runs (84 to 90 atoms): 26 to 42 s each on 16 vCPUs (AMD EPYC).", "rev-vdW-DF2 force constants of an adsorbate by finite differences in the DFT code (90 atoms): 1,226 s on 16 vCPUs (Intel Xeon)."]}